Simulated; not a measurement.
{"formula": "BaZn2Si2O7", "space_group": "Cmcm", "property": "point defect", "of": {"defect": "K on Ba's site"}, "method": {"name": "HSE06 supercell at one k-point, with the atoms held where r²SCAN left them after a search in PBEsol, and corrected for its size", "program": "VASP 6.6.1, with our DFT code for the band gap and the permittivities, and pydefect 0.10.1 for the correction", "known_error": "Only two deep acceptors' levels were checked, which were 0.06 and 0.13 eV deeper than measured; it binds localised holes less deeply than our study in r²SCAN, by up to 2 eV in the widest gaps."}, "notes": ["Charges from +1 to −1 were calculated, in a supercell of 72 atoms whose images lie 10.1 Å apart. There, at one mean-value k-point, away from Γ, VASP relaxed seven defect structures with PBEsol, and then, with r²SCAN, the best at each charge that the defect held. A relaxation stops, often at its first step in the second functional, once it is predicted to gain under 4 meV more in the first or 8 meV in the second, and that gain is counted. One that runs out of steps may have up to 50 meV left. The size correction (after Kumagai and Oba) uses a static permittivity of 8.1 to 10.4 by axis.", "Only the nearest neighbours are listed, so longer bonds may be left out.", "The remaining notes are on the crystal's structure and ground state.", "The gap in r²SCAN is typically 20 to 30% too narrow, by our tests."], "caution": "Some of these results are doubtful; see the notes after them.", "structure": {"cell": {"a": 12.96, "b": 7.838, "c": 6.625}, "sites": [["Ba", "4c", 0, 0.2335, 0.25], ["Zn", "8e", 0.2747, 0, 0], ["Si", "8g", 0.1187, 0.7962, 0.25], ["O", "4c", 0, 0.881, 0.25], ["O", "8g", 0.1929, 0.9663, 0.25], ["O", "16h", 0.1317, 0.3104, 0.5445]], "relaxed_in": "r²SCAN", "starting_structure": "a calculated one from the Materials Project"}, "values": {"host_band_gap_eV": 5.27, "stable_charges": [0, -1], "further_charges_may_be_stable": true, "transition_levels": [{"charges": "0/-1", "above_valence_band_eV": null, "below_conduction_band_eV": null}]}, "ground_state": {"method": "r²SCAN", "program": "our DFT code", "energy_above_hull_meV_per_atom": 0, "magnetic_order": "none"}, "notes_on_the_results": {"notes": ["VASP then ran HSE06 on two of the defect's structures and on the perfect cell, with the atoms held. Those are the states that were stable in r²SCAN or might become so, and the hybrid hasn't tested any other charge. The valence-band top is the perfect cell's highest level, moved by r²SCAN's step from its k-point to the true top, and the gap of 5.3 eV is HSE06's by our DFT code.", "As the Fermi level rises through the gap, the defect's charge goes from 0 to −1. (0/−1) isn't settled: at a charge of 0, the study in r²SCAN, with self-interaction taken out, traps its hole, and the hybrid binds it less than that study does, and by under 0.6 eV if at all, on a structure from that study. It isn't known whether the defect can turn positive.", "Counting from the valence-band top, the study from r²SCAN's energies, in the same gap, has (0/−1) at 1.20 eV. That study's energy at a charge of 0 isn't plain r²SCAN's, whose self-interaction tends to spread a carrier. The trapped hole's energy is taken from its orbital, as calculated in the same structure without that carrier.", "At a charge of −1, it has 5 O at 2.68 to 2.84 Å, where Ba had 5 O at 2.66 to 2.76 Å.", "With self-interaction taken out, the study in r²SCAN traps a hole 1.20 eV from the valence-band top, at a charge of 0. Methods can differ by half an eV or more on such a carrier, even on one structure.", "These further numbers aren't settled. A state at a charge of 0 isn't counted, since a carrier is bound less than in r²SCAN with its self-interaction taken out. If it is counted, then by HSE06's own states, at 0 and −1, (0/−1) lies 0.42 eV above the valence-band top.", "No starting structure put a second hole into the first one's distortion, so a state with two may lie lower than any here, which would deepen its level or add one.", "HSE06 often makes so wide a gap too narrow, by a few tenths of an eV or, in the widest, by over 2 eV, so levels may lie further from one edge or both than is given, and one just inside the true gap may be missed.", "The remaining notes are on the crystal's structure and ground state.", "The crystal's relaxation began in space group Cmc2_1 with 24 atoms in the primitive cell, and ended within 0.03 Å of the higher symmetry of space group Cmcm."]}, "run_times": {"this_property": ["Our DFT code, r²SCAN single point (24 atoms, 36 k-points): 12 s on 4 vCPUs (AMD EPYC).", "Our DFT code, HSE06 single point with band energies (24 atoms, 3×3×3 k-mesh, bands at 1 k-point): 62 s on 16 vCPUs (AMD EPYC).", "Our DFT code, r²SCAN single point with band energies (24 atoms, 64 k-points, bands at 4 k-points): 19 s on 4 vCPUs (AMD EPYC).", "Our DFT code, r²SCAN DFPT Γ-point phonons, permittivity and Born charges with their ground state (24 atoms, 36 k-points, further k-points of its own for the field's response): 44 s on 16 vCPUs (AMD EPYC).", "pydefect, finite-size charge corrections, 15 runs: 2 to 5 s each on 4 vCPUs (AMD EPYC), summing to 44 s.", "Its runs, timed or not, include those on the perfect crystal, and the semilocal search for the defect's structures."]}}